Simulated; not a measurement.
{"formula": "CaPtO3", "space_group": "P6_322", "property": "elastic stiffness", "method": {"name": "r²SCAN, from the stresses under strains of about 1% with the atoms relaxed, at 0 K", "program": "dft", "known_error": "In our tests of r²SCAN on semiconductors and insulators without moments, the bulk modulus was typically 6% from the measured one (167 crystals), and the shear modulus 4%, mostly too high (57)."}, "notes": ["The constants are the independent ones, in Voigt's notation, with x along a and y in the plane of a and b.", "The first three moduli are a polycrystal's, as Hill's means of Reuss's and Voigt's bounds, and they give the sound speeds and the Debye temperature. The hydrostatic bulk modulus is a single crystal's, in the limit of zero pressure. The minimum conductivity is Cahill's estimate of what vibrations alone would carry in the same solid fully disordered, at high temperature, and isn't the crystal's.", "An elastically stable crystal can still have unstable vibrations.", "The values leave out spin–orbit coupling.", "The remaining notes are on the crystal's structure and ground state.", "In our tests on compounds of Rh, Ir, Pd, Pt or Au with oxygen or a halogen, the gap in r²SCAN was typically 30 to 50% narrower than HSE06's, which may itself be too wide.", "With spin–orbit coupling a gap in r²SCAN is usually too narrow, so it needn't be nearer the real one than the gap without."], "structure": {"cell": {"a": 5.369, "c": 5.508}, "sites": [["Ca", "2c", "1/3", "2/3", 0.25], ["Pt", "2b", 0, 0, 0.25], ["O", "6g", 0.722, 0, 0]], "relaxed_in": "r²SCAN", "starting_structure": "a calculated one from the Alexandria database"}, "values": {"bulk_modulus_GPa": 108, "shear_modulus_GPa": 47.2, "young_modulus_GPa": 124, "poisson_ratio": 0.31, "elastically_stable": true, "elastic_constants_GPa": {"C11": 135, "C12": 73.7, "C13": 69.5, "C33": 345, "C44": 47.4}, "density_g_per_cm3": 6.84, "hydrostatic_bulk_modulus_GPa": 101, "bulk_modulus_bounds_GPa": [101, 116], "shear_modulus_bounds_GPa": [42.4, 52.0], "universal_anisotropy_index": 1.3, "bulk_over_shear_modulus": 2.29, "young_moduli_along_x_y_z_GPa": [92.0, 92.0, 299], "linear_compressibilities_along_x_y_z_per_TPa": [4.41, 4.41, 1.12], "longitudinal_sound_speed_km_per_s": 5.0, "transverse_sound_speed_km_per_s": 2.63, "mean_sound_speed_km_per_s": 2.94, "debye_temperature_K": 365, "minimum_lattice_thermal_conductivity_W_per_m_K": 0.99}, "ground_state": {"method": "r²SCAN", "program": "dft", "energy_above_hull_meV_per_atom": 82, "magnetic_order": "none"}, "notes_on_the_results": {"notes": ["The remaining notes are on the crystal's structure and ground state.", "The crystal lies 82 meV per atom above another structure of this formula, a measured one (COD 9010961) in space group Cmcm."]}, "run_times": {"this_property": ["r²SCAN relaxation in a fixed cell for the elastic constants, 3 runs (10 atoms, 6×6×6 k-mesh): from 34 s (1 step) to 51 s (3 steps) on 4 vCPUs (Intel Xeon), summing to 2.2 min.", "r²SCAN relaxation in a fixed cell for the elastic constants, 2 runs (10 atoms, 6×6×6 k-mesh, 5 steps): 19 to 28 s each on 16 vCPUs (Intel Xeon).", "Together these used 22 vCPU-minutes."]}}